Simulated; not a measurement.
{"formula": "Zr3Ti3Au2", "space_group": "Pmm2", "property": "relaxed structure and formation energy", "method": {"name": "r²SCAN", "program": "our DFT code", "known_error": "On alloys and other crystals with few anions or none in our tests, it missed measured formation enthalpies by 0.05 eV per atom and volumes by 1.5% on average. Its competing phases and elements may have used any of our builds. Put on one zero, their energies agreed within 0.13 meV per atom in nine of ten, but about one magnetic run in fifty ended in another state."}, "notes": ["A learned potential took the relaxation's first steps, and DFT finished it. No distortion of lower symmetry was looked for, except any that an order of spins or orbitals brings, so the crystal may be unstable against one.", "The values with spin–orbit coupling rest on a further run, with no atom moved and the spins started along c. All the others leave it out. In our tests on six compounds, our DFT code and VASP differed by 0.01 eV per atom on average in the coupling's effect on the formation energy.", "The hull is built from a list of measured and predicted phases of these elements, in the same method. Most of those were relaxed by a learned potential and then loosely by DFT, which in a few left the potential's cell as it was.", "In our tests the cohesive energies of 22 transition metals missed by 0.4 eV per atom on average, and a compound carries its elements' errors in proportion.", "The states at the Fermi level are averaged over about 0.1 eV.", "A label such as Zr1 counts that element's sites, in the structure's order.", "The formation energy is relative to ω-Zr (lower in r²SCAN than its usual form), ω-Ti (lower in r²SCAN than its usual form) and fcc Au.", "Our list of phases has no other structure of this formula, so none was compared."], "caution": "Some of these results are doubtful; see the notes after them.", "structure": {"cell": {"a": 5.324, "b": 5.333, "c": 5.302}, "sites": [["Zr", "1a", 0, 0, 0], ["Zr", "2h", 0.5, 0.2523, 0.2662], ["Ti", "1a", 0, 0, 0.5072], ["Ti", "2f", 0.2452, 0.5, 0.7528], ["Au", "1b", 0, 0.5, 0.2581], ["Au", "1c", 0.5, 0, 0.7598]], "relaxed_in": "r²SCAN", "before_relaxation": {"source": "a calculated one from the Open Quantum Materials Database", "space_group": "Pmm2", "cell": {"a": 5.297, "b": 5.354, "c": 5.3}, "sites": [["Zr", "1a", 0, 0, 0], ["Zr", "2h", 0.5, 0.2518, 0.2626], ["Ti", "1a", 0, 0, 0.5078], ["Ti", "2f", 0.2472, 0.5, 0.7523], ["Au", "1b", 0, 0.5, 0.2596], ["Au", "1c", 0.5, 0, 0.7555]]}}, "values": {"formation_energy_eV_per_atom": -0.335, "energy_above_hull_meV_per_atom": 46, "cohesive_energy_eV_per_atom": 5.08, "band_gap_eV": 0.0, "states_at_fermi_level_per_eV_per_atom": 0.89, "unenhanced_sommerfeld_coefficient_mJ_per_K2_per_mol_of_atoms": 2.1, "density_g_per_cm3": 8.95, "volume_Å3_per_atom": 18.81, "magnetic_order": "antiferromagnetic", "kind_of_order_is_decided_in_this_method": true, "net_moment_μB_per_formula_unit": 0.0, "formation_energy_with_spin_orbit_eV_per_atom": -0.368, "band_gap_with_spin_orbit_eV": 0.0, "states_at_fermi_level_with_spin_orbit_per_eV_per_atom": 0.88, "dimensions_of_bonding": 3, "is_polar": true, "nearest_neighbours_Å": {"Ti–Ti": 2.61, "Zr–Ti": 2.61, "Zr–Zr": 2.64, "Ti–Au": 2.93, "Zr–Au": 2.94}, "neighbours": {"Zr1": "6 Ti (1 at 2.61, 1 at 2.69 and 4 at 3.25 Å), 4 Au (2 at 2.95 and 2 at 3.00 Å) and 4 Zr at 3.30 Å", "Zr2": "4 Zr (1 at 2.64, 1 at 2.69 and 2 at 3.30 Å), 4 Au (1 at 2.94, 2 at 2.97 and 1 at 3.00 Å) and 6 Ti (2 at 3.20, 2 at 3.24 and 2 at 3.32 Å)", "Ti1": "6 Zr (1 at 2.61, 1 at 2.69 and 4 at 3.24 Å), 4 Au at 2.98 Å and 4 Ti at 3.24 Å", "Ti2": "4 Ti (1 at 2.61, 1 at 2.71 and 2 at 3.24 Å), 4 Au (1 at 2.93, 1 at 2.98 and 2 at 2.99 Å) and 6 Zr (2 at 3.20, 2 at 3.25 and 2 at 3.32 Å)", "Au1": "6 Ti (2 at 2.93 and 4 at 2.98 Å) and 6 Zr (4 at 2.97 and 2 at 3.00 Å) [icosahedron]", "Au2": "6 Zr (2 at 2.94, 2 at 2.95 and 2 at 3.00 Å) and 6 Ti (2 at 2.98 and 4 at 2.99 Å) [icosahedron]"}, "lowest_mixture_of_other_formulas": [{"formula": "Ti3Au", "space_group": "Pm-3n", "share_of_atoms": 0.5, "formation_energy_eV_per_atom": -0.387, "structure_is_from": "the Materials Project"}, {"formula": "Zr3Au", "space_group": "Pm-3n", "share_of_atoms": 0.5, "formation_energy_eV_per_atom": -0.375, "structure_is_from": "the Materials Project"}], "energy_above_that_mixture_meV_per_atom": 46}, "notes_on_the_results": {"notes": ["DFT often gives a metal weak moments that the real one lacks, so this one's may not be real."]}, "run_times": {"relaxation_and_ground_state": ["The learned potential PET-MAD, first guess at the structure, which DFT may not use (8 atoms): 14 s on 4 vCPUs (Intel Xeon).", "Our DFT code, r²SCAN single point, 8 runs (8 atoms): from 14 s (240 k-points, light settings) to 39 s (240 k-points, spin-polarised, light settings) on 4 vCPUs, summing to 3.8 min.", "Our DFT code, r²SCAN single point, 19 runs (spin-polarised): from 12 s (16 atoms, 120 k-points, light settings) to 73 s (16 atoms, 384 k-points) on 16 vCPUs (AMD EPYC), summing to 9.1 min.", "Our DFT code, r²SCAN relaxation, 3 runs (spin-polarised, 5 steps): from 18 s (8 atoms, 250 k-points) to 46 s (16 atoms, 128 k-points) on 16 vCPUs (AMD EPYC), summing to 97 s.", "Our DFT code, r²SCAN single point (16 atoms, 120 k-points, spin-polarised, light settings): 47 s on 16 vCPUs (AMD EPYC).", "Our DFT code, r²SCAN single point with band energies (16 atoms, 384 k-points, bands at 141 k-points, spin-polarised): 1.9 min on 16 vCPUs (AMD EPYC).", "Our DFT code, r²SCAN single point with density of states (16 atoms, 64 k-points, 512-point k-mesh for the density of states, spin-polarised): 38 s on 16 vCPUs (AMD EPYC).", "Our DFT code, r²SCAN+SOC single point with density of states (16 atoms, 64 k-points, 512-point k-mesh for the density of states): 2.0 min on 16 vCPUs (AMD EPYC).", "Together these used 4.5 vCPU-hours."]}}